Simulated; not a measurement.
{"formula": "V2O5", "space_group": "Pmmn", "property": "large polarons", "method": {"name": "r²SCAN+rVV10, by Fröhlich's model and Feynman's solution of it, from the band masses, the Born charges and the vibrations at Γ, with the response to a field in r²SCAN", "program": "dft", "known_error": "In our tests on six simple semiconductors and halides, the electrons' coupling lay within 20% of the value that follows from measurements in five (listed by Devreese, arXiv:cond-mat/0004497) and was half of it in CuCl (whose measured phonon we took from memory), and holes, edges of d or f bands and compounds of Pb, Bi or Po weren't tested."}, "notes": ["Masses are in electron masses, at the polar phonons' energy from each band edge, and α is the Fröhlich coupling. The model leaves out short-range forces, which can trap a carrier whatever its α.", "Here k is in the reciprocal vectors of the cell that is given.", "The remaining notes are on the crystal's structure and ground state.", "In our tests on thirteen oxides of pentavalent V, the gap in r²SCAN was from 13% narrower than the measured one to 30% wider, and more often wider."], "structure": {"origin_choice": 2, "cell": {"a": 3.535, "b": 11.563, "c": 4.222}, "sites": [["V", "4e", 0.25, 0.1018, 0.1119], ["O", "2a", 0.25, 0.25, 0.0065], ["O", "4e", 0.25, 0.1032, 0.4853], ["O", "4e", 0.25, 0.5687, 0.9962]], "relaxed_in": "r²SCAN+rVV10", "starting_structure": "a measured one from the Crystallography Open Database"}, "values": {"electron_frohlich_coupling": 2.8, "electron_polaron_binding_meV": 255, "electron_polaron_mass_m_e": 6.1, "hole_frohlich_coupling": 3.01, "hole_polaron_binding_meV": 282, "hole_polaron_mass_m_e": 6.8, "mean_longitudinal_polar_phonon_meV": 88}, "ground_state": {"method": "r²SCAN+rVV10", "program": "dft", "energy_above_hull_meV_per_atom": null, "magnetic_order": "none"}, "notes_on_the_results": {"notes": ["ε∞ is 5.26 and ε₀ is 18.1, and 1/ε∞ − 1/ε₀, as a mean over directions, is 0.128. The longitudinal polar modes that screen most lie between 49 and 132 meV.", "Electrons, at Γ: the conductivity mass is 3.2, and α uses ⟨√m⟩² = 3.0. Summed over the polar modes, α is 2.80, and with a mean phonon of 88 meV the length √(ħ/2mω) is 3.8 Å. The polaron is bound by 255 meV, and its mass is 6.1. By direction and band, the masses run from about 1.8 to 6.0 or more, so one mass stands for them only roughly. So heavy a carrier, with so short a length, may really be a small polaron, which this model doesn't describe.", "Holes, at a point near k = (0.47, 0, 0.5): the conductivity mass is 2.8, and α uses ⟨√m⟩² = 3.5, over 2 bands. Summed over the polar modes, α is 3.01, and with a mean phonon of 90 meV the length √(ħ/2mω) is 3.5 Å. The polaron is bound by 282 meV, and its mass is 6.8. With the band's anisotropy, the coupling adds to the polaron's mass, to first order, as α = 4.15 would in a round band. The bands' mixing, which is left out, would make the polaron heavier. By direction and band, the masses run from about 1.1 to 17 or more, so one mass stands for them only roughly. So heavy a carrier, with so short a length, may really be a small polaron, which this model doesn't describe. Another valley at the zone-boundary point k = (0, 0, 0.5), 0.13 eV further from the gap, is left out.", "Each band within 0.12 eV of an edge is calculated out to 0.4 Å⁻¹ from it, and interpolated smoothly between the calculated directions. The conductivity mass is from the carriers' mean squared speed in those bands, by Boltzmann's weights. Their kT is set to two fifths of the phonons' energy, so that a parabolic band's current would be carried at that energy.", "For the coupling and the range of masses, a band is taken as a parabola in each direction, which understates α and the polaron's mass where it flattens further out. Where it doesn't reach the phonons' energy, the parabola is fitted where it comes nearest to that, and is rough. In the coupling, a split-off band counts by its Boltzmann factor at 300 K, or is left out if it's over 0.04 eV away and flat in some direction. A polaron's mass is the conductivity mass times the factor that Feynman's whole solution gives for the ellipsoid that best fits its band.", "The remaining notes are on the crystal's structure and ground state.", "The crystal's relaxation began in space group Pmn2_1 with 14 atoms in the primitive cell, and ended within 0.03 Å of the higher symmetry of space group Pmmn."]}, "run_times": {"this_property": ["r²SCAN+rVV10 finite-difference Γ-point phonons with their ground state (14 atoms, 100 k-points): 3.9 min on 16 vCPUs (AMD EPYC).", "r²SCAN DFPT permittivity and Born charges with their ground state (14 atoms, 100 k-points, 400-point k-mesh for the field's response in a reduced basis): 2.4 min on 16 vCPUs (Intel Xeon).", "r²SCAN+rVV10 single point with band energies, 2 runs (14 atoms, 48 k-points): 5 s (bands at 106 k-points) and 9 s (bands at 56 k-points) on 16 vCPUs (AMD EPYC).", "r²SCAN+rVV10 single point with band energies, 27 runs (14 atoms, 48 k-points): from 7 s (bands at 1 k-point) to 29 s (bands at 8 k-points) on 4 vCPUs, summing to 7.6 min.", "Together these used 2.3 vCPU-hours."]}}